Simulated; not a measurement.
{"formula": "Cs2CaPaS4", "space_group": "P2/m", "property": "altermagnetism and spin splitting", "method": {"name": "r²SCAN+rVV10", "program": "dft", "known_error": "Its classing of a given order agreed with a second analysis for all 137 antiferromagnets in our tests, so it is as sure as the calculated order and structure."}, "notes": ["These values belong to the calculated collinear order, which may well not be the real one, and another order would have others.", "The values leave out spin–orbit coupling.", "The remaining notes are on the crystal's structure and ground state.", "Few compounds of Pa have been made, so a missing competing phase is likelier than usual.", "A partly filled 5f shell has several states in r²SCAN, and a calculation can end in one that is up to 0.1 eV per atom above the lowest, with another gap and another ranking of the magnetic orders.", "The moments on protactinium are the spins alone, without the orbital moment, which opposes the spin and is usually as large or larger. The real moments on protactinium, and their order, may be quite different, or they may vanish.", "r²SCAN puts the filled 5f levels of protactinium too high and the empty ones too low, so the real gap may be much wider than r²SCAN's.", "With spin–orbit coupling a gap in r²SCAN+rVV10 is usually too narrow, so it needn't be nearer the real one than the gap without.", "r²SCAN+rVV10 can choose the wrong magnetic order, or give one to a crystal that really has none."], "structure": {"cell": {"a": 7.148, "b": 4.183, "c": 8.362, "beta": 106.76}, "sites": [["Cs", "1a", 0, 0, 0], ["Cs", "1e", 0.5, 0.5, 0], ["Ca", "1f", 0, 0.5, 0.5], ["Pa", "1g", 0.5, 0, 0.5], ["S", "2m", 0.2426, 0, 0.6834], ["S", "2n", 0.2818, 0.5, 0.3153]], "relaxed_in": "r²SCAN+rVV10", "starting_structure": "a calculated one from the Alexandria database"}, "values": {"is_altermagnet": false, "largest_spin_moment_within_a_sphere_μB": 0.92}, "ground_state": {"method": "r²SCAN+rVV10", "program": "dft", "energy_above_hull_meV_per_atom": 0, "magnetic_order": "antiferromagnetic"}, "notes_on_the_results": {"notes": ["In the calculated order, spins are opposed in all of the Pa–Pa pairs at 4.18 Å. The real crystal's pattern can be another.", "It isn't an altermagnet, since a translation takes one spin's atoms to the other's, which makes the two spins' bands the same at every k-point. None of the orders that were searched is one."]}}